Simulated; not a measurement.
{"formula": "YAuIn3", "space_group": "I4mm", "property": "relaxed structure and formation energy", "method": {"name": "r²SCAN", "program": "our DFT code", "known_error": "On alloys and other crystals with few anions or none in our tests, it missed measured formation enthalpies by 0.05 eV per atom and volumes by 1.5% on average. Its competing phases and elements may have used any of our builds. Put on one zero, their energies agreed within 0.13 meV per atom in nine of ten, but about one magnetic run in fifty ended in another state."}, "notes": ["A learned potential took the relaxation's first steps, and DFT finished it. No distortion of lower symmetry was looked for, except any that an order of spins or orbitals brings, so the crystal may be unstable against one.", "The values with spin–orbit coupling rest on a further run, with no atom moved. All the others leave it out. In our tests on six compounds, our DFT code and VASP differed by 0.01 eV per atom on average in the coupling's effect on the formation energy.", "The hull is built from a list of measured and predicted phases of these elements, in the same method. Most of those were relaxed by a learned potential and then loosely by DFT, which in a few left the potential's cell as it was.", "In our tests the cohesive energies of 22 transition metals missed by 0.4 eV per atom on average, and a compound carries its elements' errors in proportion.", "The states at the Fermi level are averaged over about 0.1 eV.", "A label such as In1 counts that element's sites, in the structure's order.", "The formation energy is relative to hcp Y (ferromagnetic in r²SCAN, unlike the real metal; the moments lower that metal by about 40 meV per Y atom), fcc Au and tetragonal In.", "Our list of phases has no other structure of this formula, so none was compared."], "values": {"formation_energy_eV_per_atom": -0.452, "energy_above_hull_meV_per_atom": 113, "cohesive_energy_eV_per_atom": 3.4, "band_gap_eV": 0.0, "states_at_fermi_level_per_eV_per_atom": 0.23, "unenhanced_sommerfeld_coefficient_mJ_per_K2_per_mol_of_atoms": 0.53, "density_g_per_cm3": 8.61, "volume_Å3_per_atom": 24.33, "magnetic_order": "none", "formation_energy_with_spin_orbit_eV_per_atom": -0.471, "band_gap_with_spin_orbit_eV": 0.0, "states_at_fermi_level_with_spin_orbit_per_eV_per_atom": 0.22, "dimensions_of_bonding": 3, "is_polar": true, "nearest_neighbours_Å": {"Au–In": 2.61, "Y–Au": 3.3}, "neighbours": {"Y": "4 Au at 3.30 Å and 12 In (4 at 3.48, 4 at 3.55 and 4 at 4.10 Å)", "Au": "5 In (1 at 2.61 and 4 at 2.79 Å) and 4 Y at 3.30 Å", "In1": "1 Au at 2.61 Å, 4 In at 2.93 Å and 4 Y at 3.48 Å", "In2": "2 Au at 2.79 Å, 6 In (2 at 2.93 and 4 at 3.12 Å) and 4 Y (2 at 3.55 and 2 at 4.10 Å)"}, "lowest_mixture_of_other_formulas": [{"formula": "YIn3", "space_group": "Pm-3m", "share_of_atoms": 0.4, "formation_energy_eV_per_atom": -0.528, "structure_is_from": "the Materials Project"}, {"formula": "AuIn2", "space_group": "Fm-3m", "share_of_atoms": 0.3, "formation_energy_eV_per_atom": -0.312, "structure_is_from": "the Materials Project"}, {"formula": "YAuIn", "space_group": "P-62m", "share_of_atoms": 0.3, "formation_energy_eV_per_atom": -0.868, "structure_is_from": "the Materials Project"}], "energy_above_that_mixture_meV_per_atom": 113}, "structure": {"cell": {"a": 4.418, "c": 12.465}, "sites": [["Y", "2a", 0, 0, 0], ["Au", "2a", 0, 0, 0.4134], ["In", "2a", 0, 0, 0.6226], ["In", "4b", 0, 0.5, 0.2773]], "relaxed_in": "r²SCAN", "before_relaxation": {"source": "a guess, made by putting other elements into a known structure and scaling its cell", "space_group": "I4mm", "cell": {"a": 4.492, "c": 11.792}, "sites": [["Y", "2a", 0, 0, 0], ["Au", "2a", 0, 0, 0.3894], ["In", "2a", 0, 0, 0.6081], ["In", "4b", 0, 0.5, 0.2593]]}}, "notes_on_the_results": {"notes": ["No lower state came from starting with parallel or opposed spins."]}, "run_times": {"relaxation_and_ground_state": ["The learned potential PET-MAD, first guess at the structure, which DFT may not use (5 atoms): 17 s on 4 vCPUs (AMD EPYC).", "Our DFT code, r²SCAN single point, 9 runs: from 7 s (5 atoms, 75 k-points, spin-polarised) to 23 s (10 atoms, 128 k-points, spin-polarised, light settings) on 4 vCPUs (AMD EPYC), summing to 1.9 min.", "Our DFT code, r²SCAN single point (10 atoms, 144 k-points, spin-polarised, light settings): 11 s on 16 vCPUs (AMD EPYC).", "Our DFT code, r²SCAN relaxation (5 atoms, 288 k-points, 6 steps): 17 s on 4 vCPUs (AMD EPYC).", "Our DFT code, r²SCAN single point with band energies (5 atoms, 400 k-points, bands at 172 k-points): 21 s on 4 vCPUs (AMD EPYC).", "Our DFT code, r²SCAN single point with density of states (5 atoms, 147 k-points, 1,176-point k-mesh for the density of states): 12 s on 4 vCPUs (AMD EPYC).", "Our DFT code, r²SCAN+SOC single point with density of states (5 atoms, 147 k-points, 1,176-point k-mesh for the density of states): 13 s on 16 vCPUs (AMD EPYC).", "Together these used 18 vCPU-minutes."]}}